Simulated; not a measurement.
{"formula": "Ti2MoRu", "space_group": "P4/mmm", "property": "electric field gradients and quadrupole couplings", "method": {"name": "r²SCAN", "program": "dft", "known_error": "In our tests on 74 crystals, 83 quadrupole couplings of various elements lay typically 10% from the measured ones, and within 25% four times in five, though small ones can be far off."}, "notes": ["The gradients are for atoms at rest. Vzz is the tensor's principal value of largest size. A coupling is the size of eQVzz/h, for the isotope's tabulated quadrupole moment Q (Stone, IAEA, INDC(NDS)-0833, 2021)."], "caution": "Some of these results are doubtful; see the notes after them.", "values": {"sites": {"Ti": {"Vzz_1e21_V_per_m2": 0.54, "asymmetry": 0.82, "Vzz_axis": "at right angles to c", "isotope": "49Ti", "quadrupole_coupling_size_MHz": 3.25, "highest_NQR_line_MHz": 0.645}, "Mo": {"Vzz_1e21_V_per_m2": -1.65, "asymmetry": 0.0, "isotope": "95Mo", "quadrupole_coupling_size_MHz": 0.879, "highest_NQR_line_MHz": 0.264}, "Ru": {"Vzz_1e21_V_per_m2": 3.05, "asymmetry": 0.0, "isotope": "101Ru", "quadrupole_coupling_size_MHz": 34.0, "highest_NQR_line_MHz": 10.2}}}, "structure": {"cell": {"a": 4.406, "c": 3.088}, "sites": [["Ti", "2e", 0, 0.5, 0.5], ["Mo", "1a", 0, 0, 0], ["Ru", "1c", 0.5, 0.5, 0]], "relaxed_in": "r²SCAN", "starting_structure": "a calculated one from the Alexandria database"}, "ground_state": {"method": "r²SCAN", "program": "dft", "energy_above_hull_meV_per_atom": 76, "magnetic_order": "none"}, "notes_on_the_results": {"notes": ["At Mo and Ru, a coarser mesh of k-points may change the gradient by up to a quarter, or by 0.04 × 10²¹ V/m² where it is small.", "Where the asymmetry is near 1, Vzz's sign and axis say little."]}, "run_times": {"this_property": ["r²SCAN single point with electric field gradients (4 atoms, 16,200 k-points): 16 s on 16 vCPUs (AMD EPYC).", "r²SCAN single point with electric field gradients (4 atoms, 6,422 k-points): 24 s on 4 vCPUs (AMD EPYC).", "Together these used 5.9 vCPU-minutes."]}}